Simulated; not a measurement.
{"conductor": "Mo (bcc)", "space_group": "Im-3m (229)", "shape": "a free-standing wire along [110]", "atoms_in_the_bare_cut's_repeat": "Mo14", "nominal_diameter_nm_at_r²SCAN's_lattice": 0.79, "series": ["The wires of Mo (bcc) along [110]", "Conductors' bare wires of about 0.8 nm in diameter"], "about": "The ballistic conductance counts the channels that are open along the current, with the atoms at rest. It's the most that this perfect periodic structure could pass, with ideal contacts, and isn't a resistivity: a real line conducts far less once it's longer than a mean free path, and roughness can scatter its surface's states most.", "method": "Plane-wave PAW DFT in VASP, in r²SCAN, PBEsol and RPBE, at 450 eV, with the datasets Mo_pv, about 11 Å of vacuum and no dipole correction. The structure is r²SCAN's, and in PBEsol and RPBE it's scaled evenly to that method's own bulk volume, without being relaxed again. The self-consistent run, which gives the work function, has a Gaussian smearing of 0.06 eV, and k-points that span 60 Å or more. In its fixed potential we took the bands and their slopes at 45 k-points in r²SCAN, on a mesh that is 3 times as fine near the Fermi level. Our own script then continued each level linearly across its cell of that mesh, found the chemical potential at 300 K, and averaged the number of open channels over the electrons' energies. The bulk's values are calculated likewise, along the same direction. The nominal diameter and cross-section are those of a cylinder that holds the conductor's atoms at the bulk's mean volume for an atom. The excess energy is at 0 K, over as much of the bulk crystal as its atoms make. 1 fΩ m² is 10⁻¹⁵ Ω m², and one quantum is 77.5 µS.", "structure_found_by": "Of the round cuts of about this diameter through the crystal, we took the one that breaks the fewest bonds for its girth, by a count of bonds and not by DFT. It keeps r²SCAN's bulk lattice along its axis, in the shortest repeat. PBEsol relaxed all its atoms, both as cut and from a shaken start with no symmetry. The shaken one ended no lower, to within 6 meV, so r²SCAN then relaxed the other. Longer repeats and other packings weren't searched, so it needn't be the lowest form, and a real wire might reconstruct or break up. r²SCAN's relaxation has 0.1 eV of smearing, and k-points that span 40 Å or more. With those it also tried a start with parallel moments and one with mixed signs. The cell is 0.080 eV lower with moments, so it was relaxed again with them, and the other methods start from those. Each method's final run also started from larger moments, whose state is taken, with no further relaxation, if it's over 3 meV lower. r²SCAN was also searched again with its final run's settings, from parallel and mixed moments, and the lowest settled state is taken if it's over 3 meV lower, in that method alone and with no further relaxation. Another magnetic order may be lower still.", "tests": "Our sums gave free electrons' exact conductance within 1% in one, two and three dimensions, but they can miscount at a node or a small gap, usually upwards, unless the mesh there is very fine. Several metals' bulk conductances are within about 1% of those that a second code, our DFT code, gave by another method, and CoSi's and CuAl2's within 3%. A finer mesh moved most tested bulks' by at most about 1%. In six wires, of Cu, Ru, Mo, NiAl, CoSi and NbAs, a cutoff of 600 eV, 5 Å more vacuum or denser k-points in the self-consistent run moved r²SCAN's conductance by at most 1.3%, its excess energy by 0.2% and its work function by 0.09 eV (2%). Two other settings matter more. ", "lab_check": "The conductance hasn't been checked against measurements. The work functions missed our check, on 24 clean faces of ten elements, in films of 1.5 nm or more, against Derry, Kern and Worth's recommended values (as arXiv:1902.07811 quotes them). On average r²SCAN's were 0.28 eV (5.9%) off, PBEsol's 0.20 eV (4.2%) and RPBE's 0.41 eV (8.7%), mostly too low, where our mark was 5%. Their changes between faces were 38 to 43% off, against a mark of 35%, though about 89% had the right sign.", "doubts": ["Some of these results are doubtful; see the notes after them."], "results": {"r²SCAN": {"ballistic_conductance_along": {"[110]": {"in_quanta_of_2e2_over_h": 5.84, "per_area_of_the_cross_section_per_fOhm_m2": 0.919, "the_bulk's_per_fOhm_m2": 1.15, "over_the_bulk's": 0.798, "quanta_with_the_chemical_potential_shifted_by_eV": {"-0.2": 4.74, "-0.1": 4.62, "+0.1": 8.1, "+0.2": 8.09}, "percent_in_the_up_spin": 33, "conductivity_over_the_bulk's_if_all_states_had_one_lifetime": 0.39}}, "density_of_states_at_the_chemical_potential_per_eV_and_atom_of_the_conductor": 0.968, "the_bulk's_density_of_states": 0.543, "work_function_eV": 3.7, "excess_energy_eV_per_atom": 1.643, "excess_energy_per_nominal_surface_J_m2": 3.32, "moments_in_the_atoms'_spheres_muB": {"least": -0.04, "most": 0.31, "sum": 2.28}}, "PBEsol": {"lengths_scaled_by": 0.992, "ballistic_conductance_along": {"[110]": {"in_quanta_of_2e2_over_h": 8.28, "per_area_of_the_cross_section_per_fOhm_m2": 1.32, "the_bulk's_per_fOhm_m2": 1.23, "over_the_bulk's": 1.07, "quanta_with_the_chemical_potential_shifted_by_eV": {"-0.2": 6.88, "-0.1": 7.82, "+0.1": 7.66, "+0.2": 6.31}, "percent_in_the_up_spin": 36, "conductivity_over_the_bulk's_if_all_states_had_one_lifetime": 0.402}}, "density_of_states_at_the_chemical_potential_per_eV_and_atom_of_the_conductor": 1.79, "the_bulk's_density_of_states": 0.584, "work_function_eV": 3.89, "excess_energy_eV_per_atom": 1.691, "excess_energy_per_nominal_surface_J_m2": 3.47, "moments_in_the_atoms'_spheres_muB": {"least": -0.01, "most": 0.16, "sum": 1.34}}, "RPBE": {"lengths_scaled_by": 1.0062, "ballistic_conductance_along": {"[110]": {"in_quanta_of_2e2_over_h": 7.42, "per_area_of_the_cross_section_per_fOhm_m2": 1.15, "the_bulk's_per_fOhm_m2": 1.17, "over_the_bulk's": 0.988, "quanta_with_the_chemical_potential_shifted_by_eV": {"-0.2": 7.17, "-0.1": 5.62, "+0.1": 7.61, "+0.2": 6.75}, "percent_in_the_up_spin": 36, "conductivity_over_the_bulk's_if_all_states_had_one_lifetime": 0.385}}, "density_of_states_at_the_chemical_potential_per_eV_and_atom_of_the_conductor": 1.76, "the_bulk's_density_of_states": 0.602, "work_function_eV": 3.61, "excess_energy_eV_per_atom": 1.445, "excess_energy_per_nominal_surface_J_m2": 2.89, "moments_in_the_atoms'_spheres_muB": {"least": -0.02, "most": 0.2, "sum": 1.7}}, "PBEsol+SOC": {"no_result": "It's magnetic in PBEsol, and we added spin–orbit coupling only where there are no moments."}}, "agreement_on_the_conductance_per_area": {"[110]": {"range_across_methods_as_percent_of_their_mean": 36, "it_is": "above the bulk's in some methods, and below it in others"}}, "inside_the_wire": {"about": "In r²SCAN. The shares of the conductance along [110] weigh each state by its projections on the atoms' spheres, which favour d orbitals.", "a_bond_joins_atoms_of_the_ideal_cut_within_A": 3.28, "percent_of_the_bulk's_bonds_lost": 37, "mean_change_in_a_bond's_length_percent": -3.6, "widest_distance_across_between_nuclei_A": 7.3, "percent_of_atoms_that_lost_a_bond": 86, "percent_of_the_conductance_on_those": 94}, "structure_in_r²SCAN": {"repeat_A": [[4.4605, 0.0, 0.0]], "currents'_directions": {"[110]": [1.0, 0.0, 0.0]}, "atoms_A": [["Mo", 0.0, 3.964, 8.184], ["Mo", 2.23, 5.486, 8.184], ["Mo", 2.23, 3.907, 6.111], ["Mo", 0.0, 5.543, 6.111], ["Mo", 2.23, 2.326, 8.184], ["Mo", 0.0, 7.124, 8.184], ["Mo", 2.23, 3.907, 10.257], ["Mo", 0.0, 5.543, 10.257], ["Mo", 0.0, 2.506, 6.096], ["Mo", 2.23, 6.944, 6.096], ["Mo", 0.0, 2.506, 10.272], ["Mo", 2.23, 6.944, 10.272], ["Mo", 0.0, 1.089, 8.184], ["Mo", 2.23, 8.361, 8.184]], "their_moments_muB": [-0.03, -0.03, 0.26, 0.26, -0.04, -0.04, 0.26, 0.26, 0.16, 0.16, 0.16, 0.16, 0.21, 0.21]}, "notes_on_the_results": {"doubts": ["It has moments in r²SCAN, unlike the bulk in these runs. r²SCAN tends to overestimate a metal's moments, so they may be too large or spurious."]}, "run_times": ["r²SCAN relaxation of a bulk crystal, in VASP, 2 runs (1 atoms): 13 to 24 s each on 16 vCPUs (AMD EPYC).", "r²SCAN bands of a bulk crystal, in VASP (1 atoms): 185 s on 16 vCPUs (AMD EPYC).", "PBEsol relaxation of a bulk crystal, in VASP, 2 runs (1 atoms): 6 to 12 s each on 16 vCPUs (AMD EPYC).", "PBEsol bands of a bulk crystal, in VASP (1 atoms): 104 s on 16 vCPUs (AMD EPYC).", "RPBE relaxation of a bulk crystal, in VASP, 2 runs (1 atoms): 9 to 10 s each on 16 vCPUs (AMD EPYC).", "RPBE bands of a bulk crystal, in VASP (1 atoms): 79 s on 16 vCPUs (AMD EPYC).", "PBEsol bands with spin–orbit coupling of a bulk crystal, in VASP (1 atoms): 336 s on 16 vCPUs (AMD EPYC).", "PBEsol relaxation of a wire, in VASP, 2 runs (14 atoms): 216 to 282 s each on 32 vCPUs (AMD EPYC, Intel Xeon).", "r²SCAN relaxation of a wire, in VASP, 2 runs (14 atoms): 247 to 674 s each on 32 vCPUs (AMD EPYC).", "r²SCAN single point of a wire, in VASP, 5 runs (14 atoms): 307 to 1,943 s each on 32 vCPUs (AMD EPYC, Intel Xeon).", "r²SCAN bands of a wire, in VASP (14 atoms): 2,439 s on 32 vCPUs (AMD EPYC).", "r²SCAN single point of a bulk crystal, in VASP (1 atoms): 52 s on 16 vCPUs (AMD EPYC).", "PBEsol bands of a wire, in VASP (14 atoms): 779 s on 32 vCPUs (AMD EPYC).", "PBEsol single point of a wire, in VASP (14 atoms): 216 s on 32 vCPUs (AMD EPYC).", "PBEsol single point of a bulk crystal, in VASP (1 atoms): 30 s on 16 vCPUs (AMD EPYC).", "RPBE bands of a wire, in VASP (14 atoms): 963 s on 32 vCPUs (Intel Xeon).", "RPBE single point of a wire, in VASP (14 atoms): 835 s on 32 vCPUs (AMD EPYC).", "RPBE single point of a bulk crystal, in VASP (1 atoms): 20 s on 16 vCPUs (AMD EPYC)."]}